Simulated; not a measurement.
{"formula": "ZnCr2O4", "space_group": "Fd-3m", "property": "the elastic constants, and the bulk, shear and Young's moduli", "method": {"name": "small strains, starting from the crystal as relaxed in optB86b-vdW", "program": "VASP 6.6.1", "run_in": "optB86b-vdW", "as_run": ["VASP strained the relaxed crystal, in optB86b-vdW."], "in_general": "The cell is strained slightly along each independent direction, its atoms are relaxed, and the elastic constants are read from the stresses, in the ground state's own method and magnetic order. The moduli are Hill's means for a dense polycrystal at 0 K. They say how a perfect crystal gives at first, and nothing of when it yields or breaks. Our DFT code, VASP or ABINIT gives the forces and stresses, and our own scripts fit the constants to them. Outside our DFT code they also relax the atoms, and they correct VASP's stress for its cutoff."}, "notes": ["VASP strained the relaxed crystal, in optB86b-vdW."], "structure": {"origin_choice": 2, "cell": {"a": 8.324}, "sites": [["Zn", "8a", 0.125, 0.125, 0.125], ["Cr", "16d", 0.5, 0.5, 0.5], ["O", "32e", 0.2612, 0.2612, 0.2612]], "relaxed_in": "optB86b-vdW", "starting_structure": "a measured one from the Crystallography Open Database"}, "values": {"bulk_modulus_in_GPa": 188, "shear_modulus_in_GPa": 62, "Young's_modulus_in_GPa": 168}, "notes_on_the_results": {"notes": ["Elastic constants in GPa (atoms relaxed under strains of about 1%, averaged over magnetic domains): C₁₁ = 256, C₁₂ = 153, C₄₄ = 70.9.", "A polycrystal, by Hill's mean: bulk modulus 188 GPa, shear modulus 62.3 GPa, Young's modulus 168 GPa, Poisson's ratio 0.35."]}, "run_times": {"this_calculation": ["The learned potential PET-OMat, finite-difference Hessian to precondition DFT's relaxation, 5 runs (28 atoms): 11 to 16 s each on 4 vCPUs (AMD EPYC), summing to 66 s.", "VASP, optB86b-vdW relaxation in a fixed cell for the elastic constants, 5 runs (28 atoms, 64 k-points, spin-polarised): from 5.3 min (2 steps) to 21 min (7 steps) on 32 vCPUs, summing to 74 min.", "Together these used 40 vCPU-hours."]}}